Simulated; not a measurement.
{"formula": "WO3", "space_group": "P2_12_12_1", "property": "Seebeck coefficient against doping and temperature", "of": {"carriers": "holes"}, "method": {"name": "Boltzmann equation at a constant relaxation time, on r²SCAN's bands with spin–orbit coupling", "program": "The DFT code and BoltzTraP2 26.3.1", "known_error": "In our only tests with gaps over 1 eV in r²SCAN, on three oxides and TiCoSb, whose gaps reach 2.2 eV, it fell short of all 14 measured coefficients, typically by a third."}, "notes": ["BoltzTraP2 interpolated the bands from 252 k-points that symmetry leaves distinct, and misses further points near the edges by about 1 meV.", "Each mass is that of one parabolic band with as many holes and the same conductivity or Seebeck coefficient.", "While one sign of carrier conducts, the coefficient depends on how the relaxation time changes with energy, and not on its length. The second set of values has scattering in proportion to the density of states, which in doped crystals missed measurements by more, nearly always falling short, and sometimes had the wrong sign.", "Doping only moves the Fermi level in the static crystal's bands, which is crude at 10²¹ per cm³. Phonon drag and polarons are left out, and whether the crystal can be so doped or so heated isn't calculated.", "The remaining notes are on the crystal's structure and ground state.", "The gap in r²SCAN is typically 20 to 30% too narrow, by our tests."], "caution": "Some of these results are doubtful; see the notes after them.", "values": {"net_doping_per_cm3": [1e+18, 1e+19, 1e+20, 1e+21], "seebeck_coefficient_microvolt_per_K": {"300 K": [710, 512, 315, 132], "600 K": [800, 602, 404, 215], "900 K": [851, 653, 455, 260]}, "seebeck_coefficient_with_scattering_by_density_of_states_microvolt_per_K": {"300 K": [675, 477, 281, 104], "600 K": [751, 553, 356, 165], "900 K": [800, 602, 404, 212]}, "seebeck_coefficient_by_axis_microvolt_per_K": {"a": {"300 K": [710, 512, 315, 128], "600 K": [788, 589, 391, 199], "900 K": [832, 634, 436, 241]}, "b": {"300 K": [709, 511, 314, 129], "600 K": [788, 590, 392, 200], "900 K": [833, 635, 436, 241]}, "c": {"300 K": [730, 534, 343, 262], "600 K": [964, 766, 568, 367], "900 K": [966, 768, 569, 362]}}, "conductivity_over_relaxation_time_1e18_per_ohm_m_s": {"300 K": [0.0095, 0.095, 0.95, 9.6], "600 K": [0.0094, 0.094, 0.94, 9.4], "900 K": [0.0092, 0.092, 0.92, 9.1]}, "conductivity_over_relaxation_time_by_axis_1e18_per_ohm_m_s": {"a": {"300 K": [0.013, 0.13, 1.3, 13], "600 K": [0.012, 0.12, 1.2, 12], "900 K": [0.011, 0.11, 1.1, 11]}, "b": {"300 K": [0.015, 0.15, 1.5, 15], "600 K": [0.014, 0.14, 1.4, 14], "900 K": [0.013, 0.13, 1.3, 12]}, "c": {"300 K": [0.00075, 0.0075, 0.074, 0.73], "600 K": [0.002, 0.02, 0.2, 2.6], "900 K": [0.0038, 0.038, 0.38, 4.3]}}, "fermi_level_below_the_valence_band_top_eV": {"300 K": [-0.15, -0.09, -0.03, 0.06], "600 K": [-0.35, -0.23, -0.11, 0.02], "900 K": [-0.58, -0.4, -0.22, -0.03]}, "conductivity_mass_in_electron_masses": {"300 K": [3.0, 3.0, 3.0, 2.9], "600 K": [3.0, 3.0, 3.0, 3.0], "900 K": [3.1, 3.1, 3.1, 3.1]}, "seebeck_mass_in_electron_masses": {"300 K": [5.4, 5.4, 5.3, 5.1], "600 K": [5.4, 5.4, 5.4, 5.4], "900 K": [5.3, 5.3, 5.3, 5.3]}, "highest_power_factor_over_relaxation_time_1e10_W_per_m_K2_s": {"300 K": 17, "600 K": 43, "900 K": 62}, "doping_at_that_power_factor_per_cm3": {"300 K": 8e+20, "600 K": 1e+21, "900 K": 1e+21}, "seebeck_coefficient_at_that_power_factor_microvolt_per_K": {"300 K": 145, "600 K": 215, "900 K": 260}, "gap_of_these_bands_eV": 2.15}, "structure": {"cell": {"a": 5.196, "b": 5.287, "c": 7.736}, "sites": [["W", "4a", 0.2348, 0.0028, 0.0361], ["O", "4a", 0.0364, 0.2873, 0.0329], ["O", "4a", 0.0306, 0.2789, 0.467], ["O", "4a", 0.1845, 0.0078, 0.7559]], "relaxed_in": "r²SCAN", "starting_structure": "a calculated one from the Alexandria database"}, "ground_state": {"method": "r²SCAN", "program": "dft", "energy_above_hull_meV_per_atom": 0, "magnetic_order": "none"}, "notes_on_the_results": {"notes": ["The bands have a gap of 2.15 eV, against a gap of 2.23 eV without spin–orbit coupling.", "Within 0.3 eV of their top, the valence bands have maxima at Γ (one valley), at the zone-boundary point k = (0, 0, 0.5) (one valley, 0.01 eV lower), at Γ (one valley, 0.13 eV lower) and at the zone-boundary point k = (0.5, 0.5, 0) (one valley, 0.18 eV lower). Here k is in the reciprocal axes of the conventional cell. Valleys with a barrier of under 15 meV between them count as one.", "The values without an axis are for grains of all orientations side by side. It can conduct under 5% as well along c as it does at best, so the coefficient there is of little use.", "The highest power factor is sought among the dopings of 10¹⁷ to 10²¹ per cm³ that give the coefficient the carriers' own sign, and leave the Fermi level within 0.5 eV of the gap. At 600 and 900 K it is still rising at one of those limits."]}, "run_times": {"this_property": ["r²SCAN+SOC single point with band energies, 3 runs (16 atoms, 54 k-points): from 26 s (bands at 45 k-points) to 46 s (bands at 123 k-points) on 16 vCPUs (AMD EPYC), summing to 1.8 min.", "BoltzTraP2, band interpolation and Boltzmann transport (16 atoms, 32 bands, 252 irreducible k-points): 8 s on 4 vCPUs (AMD EPYC).", "BoltzTraP2, band interpolation and search for valleys (16 atoms, 32 bands, 252 irreducible k-points): 3 s on 4 vCPUs (AMD EPYC).", "Together these used 30 vCPU-minutes."]}}